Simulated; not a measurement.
{"formula": "SrCaPt8B2", "space_group": "P6/mmm", "property": "orbital make-up of the electronic states", "method": {"name": "r²SCAN, with Löwdin's projections of the states", "program": "our DFT code", "known_error": "In our tests on 61 crystals, our DFT code and VASP agreed within 0.05 eV on a centre and 1 point on a share nine times in ten, but another choice of orbitals often changes a share by 10 to 60% of itself, and typically moves a centre by 0.1 eV, or by 0.3 for an early metal's d and 0.7 for a metal's p."}, "notes": ["Our DFT code projects the states on free atoms' orbitals, made orthogonal by Löwdin's method, and our own script averages over energy, so counts and shares are approximate.", "A shell's centre is the mean energy of the middle 80% of its filled states, over all its element's atoms, and its marks are the means around their 10% and 90% points. Its count includes its share of the bonds, so a formally empty shell has one too.", "Energies are from the Fermi level, and states are counted down to −12 eV, or −17 for B 2p. A shell may have gaps between its marks, so its centre is a mean and needn't be a level. Weight in a distant band can pull a mark far out, and the centre too.", "Densities of states are of both spins, and are converged to about 5%, except beside narrow peaks and in dips. Those at the Fermi level are averaged over about 0.1 eV, so beside a steep edge they take in its tail.", "The rest of the states lies in shells that aren't named, such as most elements' outer s, or in no orbital, as between the atoms. Most metals' empty p shells aren't projected on, so their neighbours' counts and shares take in part of that weight.", "The empty d shells of Sr and Ca are projected on for the shares, and not for the counts.", "The d shells of Sr and Ca are wide enough to take in part of the neighbours' states, so their weight at the Fermi level can be too high.", "These states are calculated without spin–orbit coupling, which would split Pt 5d."], "structure": {"cell": {"a": 5.5, "c": 7.531}, "sites": [["Sr", "1a", 0, 0, 0], ["Ca", "1b", 0, 0, 0.5], ["Pt", "2c", "1/3", "2/3", 0], ["Pt", "6i", 0.5, 0, 0.303], ["B", "2d", "1/3", "2/3", 0.5]], "relaxed_in": "r²SCAN", "starting_structure": "a calculated one, made by putting other elements into a structure from the Materials Project or the Crystallography Open Database and relaxing it with the learned potential PET-OMat"}, "values": {"filled_shells": {"Pt 5d": {"electrons_per_atom": 9.0, "centre_eV": -3.3, "lower_mark_eV": -6.0, "upper_mark_eV": -0.9}, "B 2p": {"electrons_per_atom": 2.6, "centre_eV": -5.33, "lower_mark_eV": -7.7, "upper_mark_eV": -1.2}}, "states_at_the_fermi_level_per_eV_per_atom": 0.44, "mean_states_per_eV_per_atom_in_ranges_from_the_fermi_level": {"−1.5 to 0 eV": 0.84, "−0.3 to 0 eV": 0.54, "0 to 0.3 eV": 0.34, "0 to 1.5 eV": 0.32}, "shares_at_the_fermi_level_percent": {"Pt 5d": 74, "B 2p": 7, "Sr 4d": 3, "Ca 3d": 1, "the rest": 15}, "states_at_the_fermi_level_per_eV_per_atom_of_its_element": {"Sr 4d": 0.14, "Ca 3d": 0.077, "Pt 5d": 0.49, "B 2p": 0.18}}, "ground_state": {"method": "r²SCAN", "program": "our DFT code", "energy_above_hull_meV_per_atom": 0, "magnetic_order": "none"}, "notes_on_the_results": {"notes": ["Within 1.5 eV of the Fermi level the density of states, per eV and atom and averaged over about 0.1 eV, is highest (1.29) at −0.85 eV. It stays above half of that from −1.18 to −0.23 eV. Within 1.5 eV of the Fermi level it is lowest (0.20) at +0.40 eV."]}, "run_times": {"this_property": ["Our DFT code, r²SCAN single point with density of states, 2 runs (12 atoms, 320 k-points, 1,764-point k-mesh for the density of states): 13 to 23 s each on 16 vCPUs.", "Of these, the runs added for the analysis of the shells (methods run: r²SCAN) used 3.5 vCPU-minutes.", "Of these, the runs added for the analysis of the Fermi level (methods run: r²SCAN) used 6.1 vCPU-minutes.", "A calculation may also rest on runs that weren't added for it."]}}